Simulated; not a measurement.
{"title": "The residual resistivity of Co2Si (space group Pnma) with a long-range order of 0.74", "composition, at.%": {"Co": 66.7, "Si": 33.3}, "the perfect crystal": "Co2Si (space group Pnma), Pnma (62)", "series": ["The residual resistivity of Co2Si (space group Pnma) as it loses its order", "The residual resistivity of silicides with a long-range order of about 0.75"], "method": "The Kubo–Greenwood formula, summed by our own script on the levels and velocities of plane-wave PAW DFT in VASP 6.6.1, in PBEsol, r²SCAN and LDA, all on structures that PBEsol relaxed at 400 eV on 2×2×2 k-points. Each method has one self-consistent run on each cell, on 8 other inequivalent k-points, at 400 eV, with a Gaussian smearing of 0.1 eV and the PBE PAW datasets Si and Co. The moments are collinear and began parallel, but were free to turn over, and no other magnetic order was tried. Each spin's resistivity is fitted alone, and the two are combined in parallel, as if no spin flipped. PBEsol comes first, since r²SCAN tends to overestimate metals' moments. Since weak moments are easily lost, each run's charge first settled without spin, and moments of 0.8 μB on each Co then had 20 steps of plain mixing, before Pulay's. The atoms' relaxation lacked that care, and may have had smaller moments or none. A periodic cell conducts perfectly by itself, so each one's conductivity, as a mean over directions, was summed with an added scattering rate η of 0.1 to 0.5 eV (a Lorentzian's half width), and fitted to 1/(ρ + aη) + cη. The result is the cells' mean ρ, and the extrapolation is our own. The atoms are at rest, so it leaves out phonons, as well as grain boundaries, surfaces, spin–orbit coupling and localisation beyond the cell.", "structures found by": "Three supercells of different shapes each had 128 Co and 64 Si sites. In each, 11 random atoms of each element swapped places. The long-range order is 1 less the shares of each element's sites that hold the other, so that 0 is random. Each cell was shaken and relaxed on the learned potential PET-MAD, and PBEsol then relaxed its atoms and its cell. The disorder is frozen in, and wasn't annealed. We didn't calculate whether the crystal would hold so much, or would hold it in this form, so a real film may instead have other defects, clusters or a second phase.", "our tests": "We compared about 680 of our results with about 3 defects for each 100 sites, in PBEsol, with the dilute limit by another method and program, which they needn't match exactly. In hosts with ample carriers, about 530 defects with no spin gave a median of 0.99 times that limit, with four fifths between 0.78 and 1.22 times, and all between 0.3 and 2.5. Another 70 weak scatterers, whose limit is under 5 µΩ·cm, gave 0.8 to 2.3 times, and 34 that were run with spin 0.2 to 1.9. In semimetals and other hosts with few carriers, 46 gave 0.1 to 3.3 times. That leaves out the cases that we call unresolved and ten whose guests lay in another place, and no larger amount was compared. The functionals share these errors, so their spread is no bound on them.", "lab check": "This method narrowly passed its lab check on crystals. r²SCAN (or PBEsol, for three with moments) was off by a factor of 1.32 on average, where our limit for passing is 1.35, against the measured residual resistivities of 21 crystals with 2 to 26% of vacancies or solutes. It gave 0.6 to 1.3 times the measured value, but 3.5 times for one nitride whose perfect crystal is unstable. It put in the right order all ten pairs that differ only in amount, and whose measured values differ by over 20%. None had interstitials or exchanged atoms, and none was of NiAl, TiN, Ru, Mo, Rh or Ir.", "doubts": ["Its moments began parallel, and its electrons' spins never flip. Unaligned moments or spin–orbit coupling could raise the value. r²SCAN tends to overestimate metals' moments.", "Some of these results are doubtful; see the notes after them."], "results": {"PBEsol": {"the residual resistivity, in µΩ·cm": 160, "the same from each cell alone, µΩ·cm": [154, 165, 161], "the same from η of 0.2 to 0.6 eV, µΩ·cm": 160, "the same for each spin alone, along the starting moments and against them, as a mean over the cells with spin, µΩ·cm": [250, 440], "the same for the perfect crystal, which should give zero, µΩ·cm": 43.2, "the perfect crystal's for each spin alone, µΩ·cm": [68.6, 117.4], "states at the Fermi level, per eV and atom": 0.82, "the perfect crystal's states there": 0.84, "energy over the perfect crystal, eV per atom": 0.135, "mean and largest size of an atom's moment, μB": [0.39, 1.79], "each cell's net moment and the sum of its atoms' moments' sizes, μB": [[68.5, 70.7], [70.9, 73.1], [77.5, 79.7]]}, "r²SCAN": {"the residual resistivity, in µΩ·cm": 148, "the same from each cell alone, µΩ·cm": [147, 151, 146], "the same from η of 0.2 to 0.6 eV, µΩ·cm": 150, "the same for each spin alone, along the starting moments and against them, as a mean over the cells with spin, µΩ·cm": [190, 650], "the same for the perfect crystal, which should give zero, µΩ·cm": 21.9, "the perfect crystal's for each spin alone, µΩ·cm": [43.2, 50.6], "states at the Fermi level, per eV and atom": 0.55, "the perfect crystal's states there": 0.52, "energy over the perfect crystal, eV per atom": 0.113, "mean and largest size of an atom's moment, μB": [0.65, 2.08], "each cell's net moment and the sum of its atoms' moments' sizes, μB": [[118.8, 122.9], [118.4, 122.4], [124.0, 127.8]]}, "LDA": {"the residual resistivity, in µΩ·cm": 158, "the same from each cell alone, µΩ·cm": [158, 160, 156], "the same from η of 0.2 to 0.6 eV, µΩ·cm": 157, "the same for each spin alone, along the starting moments and against them, as a mean over the cells with spin, µΩ·cm": [260, 390], "the same for the perfect crystal, which should give zero, µΩ·cm": 52.5, "the perfect crystal's for each spin alone, µΩ·cm": [87.0, 132.3], "states at the Fermi level, per eV and atom": 0.92, "the perfect crystal's states there": 0.99, "energy over the perfect crystal, eV per atom": 0.149, "mean and largest size of an atom's moment, μB": [0.31, 1.66], "each cell's net moment and the sum of its atoms' moments' sizes, μB": [[52.3, 53.7], [56.9, 58.4], [64.2, 65.7]]}}, "the methods' range, as % of their mean": 8, "the relaxed cells, in PBEsol": {"density, g/cm³": 7.75, "the perfect crystal's density, g/cm³": 7.9, "swelling over the perfect crystal with as many sites, % by volume (unsure by 0.5 points or more)": 2.0, "the largest principal strain of any cell against the perfect crystal, at equal volumes, % (unsure by up to 2 points)": 2.1, "rms move of the atoms from their sites, Å": 0.19, "shortest and typical distance from an atom of the first element to the nearest of the second, Å": {"Si–Si": [2.35, 2.56], "Si–Co": [2.18, 2.26], "Co–Co": [2.25, 2.41]}}, "the first cell": {"vectors, Å": [[-9.692, -3.617, -7.207], [-9.586, 3.627, 7.058], [-0.06, 10.912, -7.157]], "atoms, Å": [["Si", -12.72, 2.59, 0.31], ["Si", -2.92, 9.95, -9.0], ["Si", -11.05, 11.8, -2.98], ["Si", -12.88, 2.74, 2.76], ["Si", -10.21, 2.6, 0.53], ["Si", -12.65, 6.49, 0.46], ["Si", -11.4, 4.6, 1.86], ["Si", -11.03, 4.58, 4.4], ["Si", -3.31, 2.76, -4.1], ["Si", -4.09, 1.07, -0.76], ["Si", -12.98, 10.02, -4.43], ["Si", -13.67, 8.22, -0.94], ["Si", -10.57, 10.08, -6.31], ["Si", -7.69, 2.75, -6.61], ["Si", -6.41, 0.98, -2.93], ["Si", -6.31, 11.78, -2.8], ["Si", -8.09, 2.73, 2.81], ["Si", -5.64, 2.68, 0.73], ["Si", -8.1, 6.3, -4.38], ["Si", -8.72, 4.54, -0.85], ["Si", -5.77, 6.41, -6.45], ["Si", -8.15, 6.36, 2.7], ["Si", -18.33, 0.94, -1.04], ["Si", -5.75, 6.34, 0.73], ["Si", -6.23, 8.16, -2.83], ["Si", -8.21, 9.96, -4.39], ["Si", -8.82, 8.1, -0.82], ["Si", -5.92, 9.96, -6.38], ["Si", -16.04, 4.65, -3.04], ["Si", -17.76, 6.41, -4.47], ["Si", -8.92, 0.99, -8.03], ["Si", -15.47, 6.39, -6.54], ["Si", -17.53, 9.93, -6.8], ["Si", -16.0, 8.18, -2.99], ["Si", -8.17, 6.46, -11.34], ["Si", -8.91, 4.58, -8.01], ["Si", -15.11, 10.01, -6.53], ["Si", -10.39, -0.84, -4.25], ["Si", -9.95, -0.8, -1.69], ["Si", -11.25, 8.11, -10.06], ["Si", -13.16, -0.93, -4.42], ["Si", -10.57, -0.95, -6.67], ["Si", -2.8, 6.35, -1.85], ["Si", -1.48, 4.52, -2.87], ["Si", -3.37, 6.4, -4.51], ["Si", -4.0, 4.41, -0.72], ["Si", -10.55, 10.01, 0.61], ["Si", -11.34, 1.1, -2.89], ["Si", -12.97, 2.76, -4.42], ["Si", -13.64, 0.79, -1.0], ["Si", -10.7, 2.77, -6.53], ["Si", -3.27, 9.91, -6.58], ["Si", -12.49, 6.51, -8.79], ["Si", -11.1, 4.64, -10.2], ["Si", -3.35, 9.99, -4.2], ["Si", -13.87, 4.54, -7.81], ["Si", -0.81, 9.94, -6.52], ["Si", -12.8, 6.34, -4.24], ["Si", -13.83, 4.61, -0.94], ["Si", -10.63, 6.32, -6.54], ["Si", -6.31, 8.25, -9.98], ["Si", -7.93, -0.8, -4.49], ["Si", -8.76, 8.1, -7.98], ["Si", -15.48, 2.78, 0.6], ["Co", -11.28, 11.78, -0.57], ["Co", -10.44, 2.82, 2.91], ["Co", -13.59, 11.88, -3.25], ["Co", -14.16, 1.07, 1.35], ["Co", -10.12, 13.63, -1.83], ["Co", -11.83, 11.9, -5.24], ["Co", -4.05, 8.27, -7.91], ["Co", -1.83, 0.73, -0.39], ["Co", -10.45, 6.31, 3.01], ["Co", -4.0, 0.84, -3.04], ["Co", -13.6, 4.49, 1.42], ["Co", -0.25, 2.74, -1.63], ["Co", -2.68, 2.72, -1.93], ["Co", -10.4, 6.39, 0.56], ["Co", -12.8, 10.09, -6.73], ["Co", -11.29, 8.21, -0.59], ["Co", -10.49, 9.94, -4.07], ["Co", -13.68, 8.19, -3.25], ["Co", -14.25, 8.2, -5.62], ["Co", -9.91, 9.92, -1.73], ["Co", -11.86, 8.17, -5.26], ["Co", -12.33, 10.07, -2.11], ["Co", -11.23, 8.08, -2.92], ["Co", -6.46, 0.91, -0.49], ["Co", -5.54, 2.73, -4.23], ["Co", -9.06, 0.82, -3.2], ["Co", -9.36, 1.02, -5.71], ["Co", -5.18, 2.78, -1.81], ["Co", -6.77, 0.99, -5.35], ["Co", -7.62, 2.65, -1.91], ["Co", -8.02, 2.69, -4.27], ["Co", -8.84, 0.94, -0.78], ["Co", -5.39, 2.63, -6.6], ["Co", -7.89, 2.69, 0.49], ["Co", -16.12, 8.26, -7.69], ["Co", -5.68, 2.67, 3.05], ["Co", -8.79, 11.82, -3.18], ["Co", -9.32, 0.88, 1.62], ["Co", -14.84, 9.99, -9.01], ["Co", -7.01, 11.77, -5.18], ["Co", -7.55, 2.69, 5.19], ["Co", -8.83, 11.82, -0.84], ["Co", -8.1, 6.31, -6.72], ["Co", -6.41, 4.48, -0.49], ["Co", -5.64, 6.35, -4.06], ["Co", -8.93, 4.53, -3.17], ["Co", -9.31, 4.38, -5.7], ["Co", -5.09, 6.3, -1.59], ["Co", -6.92, 4.54, -5.25], ["Co", -7.51, 6.36, -2.04], ["Co", -6.43, 4.47, -2.92], ["Co", -7.98, 6.35, 0.39], ["Co", -16.05, 0.83, -0.52], ["Co", -15.32, 2.74, -4.14], ["Co", -8.8, 4.54, 3.92], ["Co", -9.27, 4.5, 1.4], ["Co", -14.85, 2.65, -1.75], ["Co", -6.95, 4.54, 1.95], ["Co", -17.16, 2.8, -2.21], ["Co", -16.05, 0.9, -2.91], ["Co", -8.14, 9.99, -6.75], ["Co", -6.5, 8.16, -0.52], ["Co", -5.66, 9.98, -4.03], ["Co", -8.89, 8.12, -3.19], ["Co", -9.46, 8.15, -5.68], ["Co", -5.08, 9.97, -1.59], ["Co", -7.05, 8.16, -5.16], ["Co", -7.51, 9.99, -2.02], ["Co", -8.06, 9.98, 0.37], ["Co", -16.19, 4.54, -0.74], ["Co", -15.16, 6.39, -4.28], ["Co", -18.49, 4.62, -3.31], ["Co", -9.38, 8.19, 1.5], ["Co", -14.92, 6.42, -1.91], ["Co", -16.69, 4.59, -5.27], ["Co", -7.76, 2.8, -8.96], ["Co", -6.47, 4.56, -7.67], ["Co", -15.3, 10.04, -4.15], ["Co", -8.87, 4.57, -10.34], ["Co", -19.05, 8.21, -5.73], ["Co", -5.14, 6.42, -8.81], ["Co", -16.69, 8.26, -5.25], ["Co", -7.54, 6.4, -9.16], ["Co", -3.16, 2.69, 0.53], ["Co", -11.18, 8.37, -7.67], ["Co", -13.62, 8.15, -10.29], ["Co", -4.57, 11.67, -5.65], ["Co", -11.84, 8.27, -12.27], ["Co", -12.25, -0.92, -2.12], ["Co", -13.65, 8.32, -7.89], ["Co", -3.27, 6.41, -6.78], ["Co", -11.32, 0.92, -7.68], ["Co", -0.77, 6.37, -4.18], ["Co", -3.94, 4.67, -3.12], ["Co", -4.57, 4.59, -5.65], ["Co", -10.21, 2.78, -8.96], ["Co", -11.78, 8.12, 1.92], ["Co", -12.98, 2.7, -6.8], ["Co", -11.31, 0.92, -0.58], ["Co", -10.4, 2.75, -4.19], ["Co", -13.69, 0.93, -3.27], ["Co", -14.26, 0.91, -5.65], ["Co", -10.05, 2.81, -1.79], ["Co", -11.81, 0.83, -5.16], ["Co", -12.5, 2.78, -1.97], ["Co", -11.57, 4.58, -7.88], ["Co", -10.4, 6.45, -11.41], ["Co", -3.81, 8.14, -3.0], ["Co", -4.63, 8.21, -5.55], ["Co", -10.1, 6.41, -8.89], ["Co", -2.21, 8.28, -5.15], ["Co", -13.0, 6.35, -6.62], ["Co", -11.51, 4.43, -0.42], ["Co", -10.37, 6.31, -4.24], ["Co", -13.73, 4.56, -3.22], ["Co", -14.29, 4.5, -5.6], ["Co", -10.03, 6.3, -1.8], ["Co", -11.82, 4.53, -5.33], ["Co", -12.5, 6.36, -1.84], ["Co", -11.3, 4.59, -2.92], ["Co", -8.15, -0.87, -6.84], ["Co", -6.52, 8.2, -7.66], ["Co", -5.61, -0.86, -4.1], ["Co", -9.01, 8.38, -10.38], ["Co", -9.39, -2.75, -5.8], ["Co", -5.25, 10.08, -8.78], ["Co", -16.66, 11.79, -5.29], ["Co", -7.57, -0.83, -2.04]]}, "notes_on_the_results": {"doubts": ["The perfect crystal should give zero, but gives 43 µΩ·cm in PBEsol, 22 µΩ·cm in r²SCAN and 52 µΩ·cm in LDA, as the fit can take low transitions between a crystal's own bands for scattering. But these cells' spectrum in PBEsol is flat on average up to 0.3 eV, and each method's value is within 10% of what its lowest 0.05 eV gives with no fit, so the fit probably doesn't err so here.", "The perfect crystal has few or slow carriers, which so few k-points sample poorly, so with few or weak defects the value may be off severalfold.", "Any ferromagnetism of this crystal is weak, depends on the functional, and may not be the real crystal's."]}, "run_times": ["relaxations with the learned potential PET-MAD, and not DFT, 4 runs (192 atoms): 26 to 55 s each on 4 vCPUs (Intel Xeon).", "PBEsol test for moments, in VASP, 4 runs (192 atoms): 2,062 to 2,618 s each on 32 vCPUs (AMD EPYC, Intel Xeon).", "PBEsol relaxation, in VASP, 7 runs (192 atoms): 1,974 to 13,992 s each on 32 vCPUs (AMD EPYC, Intel Xeon).", "r²SCAN single point with optical matrix elements, in VASP, 6 runs (192 atoms): 5,843 to 18,442 s each on 32 vCPUs (AMD EPYC, Intel Xeon).", "PBEsol single point with optical matrix elements, in VASP, 6 runs (192 atoms): 4,884 to 6,709 s each on 32 vCPUs (AMD EPYC, Intel Xeon).", "LDA single point with optical matrix elements, in VASP, 6 runs (192 atoms): 4,366 to 7,437 s each on 32 vCPUs (AMD EPYC, Intel Xeon)."]}